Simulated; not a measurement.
{"formula": "RbMnBr4", "space_group": "C2/c", "property": "relaxed structure and formation energy", "method": {"name": "r²SCAN+U+rVV10 (U = 1.7 eV on Mn)", "program": "dft", "known_error": "On oxides and halides with a U in our tests, it missed measured formation enthalpies by 0.03 eV per atom and volumes by 2% on average. Its competing phases and elements may have used any of our builds. Put on one zero, their energies agreed within 0.13 meV per atom in nine of ten, but about one magnetic run in fifty ended in another state."}, "notes": ["A learned potential took the relaxation's first steps, and DFT finished it. No distortion of lower symmetry was looked for, except any that an order of spins or orbitals brings, so the crystal may be unstable against one.", "The hull is built from a list of measured and predicted phases of these elements, in the same method. Most of those were relaxed by a learned potential and then loosely by DFT, which in a few left the potential's cell as it was.", "The energies of the metals with a U, and of O₂, F₂ and Cl₂, each have a shift that is fitted to measured formation enthalpies.", "A label such as Br1 counts that element's sites, in the structure's order.", "The formation energy is relative to bcc Rb, Mn's fitted energy and solid Br₂.", "Our list of phases has no other structure of this formula, so none was compared.", "In our tests on five chlorides and bromides, the gap in r²SCAN with a U was up to 1.5 eV too narrow.", "r²SCAN+U+rVV10 can choose the wrong magnetic order, or give one to a crystal that really has none."], "caution": "Some of these results are doubtful; see the notes after them.", "values": {"formation_energy_eV_per_atom": -1.255, "energy_above_hull_meV_per_atom": 75, "band_gap_eV": 0.05, "gap_is_direct": false, "least_direct_gap_eV": 0.39, "density_g_per_cm3": 4.28, "volume_Å3_per_atom": 29.77, "magnetic_order": "ferromagnetic", "kind_of_order_is_decided_in_this_method": true, "net_moment_μB_per_formula_unit": 4.0, "dimensions_of_bonding": 3, "is_polar": false, "nearest_neighbours_Å": {"Mn–Br": 2.44, "Rb–Br": 3.41}, "neighbours": {"Rb": "10 Br at 3.41 to 3.95 Å", "Mn": "6 Br (2 at 2.44, 2 at 2.54 and 2 at 2.81 Å) [MnBr₆ octahedron, uneven bonds, angles 86 to 94°]", "Br1": "1 Mn at 2.44 Å and 3 Rb (1 at 3.41, 1 at 3.55 and 1 at 3.95 Å)", "Br2": "2 Mn at 2.54 and 2.81 Å (134° apart) and 2 Rb at 3.56 and 3.58 Å"}, "lowest_mixture_of_other_formulas": [{"formula": "RbMnBr3", "space_group": "Pnma", "share_of_atoms": 0.417, "formation_energy_eV_per_atom": -1.585, "structure_is_by_analogy": true}, {"formula": "RbBr3", "space_group": "Pnma", "share_of_atoms": 0.333, "formation_energy_eV_per_atom": -1.063, "structure_is_by_analogy": true}, {"formula": "MnBr2", "space_group": "P-3m1", "share_of_atoms": 0.25, "formation_energy_eV_per_atom": -1.26}], "energy_above_that_mixture_meV_per_atom": 75}, "structure": {"cell": {"a": 15.506, "b": 6.658, "c": 7.287, "beta": 108.21}, "sites": [["Rb", "4e", 0, 0.1514, 0.25], ["Mn", "4c", 0.25, 0.25, 0], ["Br", "8f", 0.0976, 0.3822, 0.9463], ["Br", "8f", 0.1922, -0.0809, 0.1717]], "relaxed_in": "r²SCAN+U+rVV10 (U = 1.7 eV on Mn)", "before_relaxation": {"source": "a calculated one from the Alexandria database", "space_group": "C2/c", "cell": {"a": 16.299, "b": 7.363, "c": 7.125, "beta": 102.6}, "sites": [["Rb", "4e", 0, 0.24, 0.25], ["Mn", "4c", 0.25, 0.25, 0], ["Br", "8f", 0.1038, 0.334, 0.8776], ["Br", "8f", 0.208, 0.0828, 0.2628]]}}, "notes_on_the_results": {"notes": ["The crystal's relaxation moved far from the starting structure.", "Through its 6 Br, Mn shares corners with 4 Mn (Mn–Br–Mn 134°). That count leaves out Rb.", "The gap depends on the magnetic order: on the k-points of the final runs in r²SCAN+U+rVV10, an order with opposed spins at +7.0 meV per Mn has a gap of about 0.4 eV, where the given order has none.", "Occupations of the d shells' natural orbitals, out of 1 for each spin, with U = 1.7 eV on Mn: Mn, majority 1.00 × 3, 0.98, 0.76 and minority 0.22, 0.11, 0.06, 0.05, 0.04.", "The electrons with a U may settle in several states, and this is the lowest that a search found in this cell.", "The band gap is indirect, from the zone-boundary point k = (1, 0, 0) to a point near k = (0.12, 0, −0.4). Both edges of the gap belong to the majority spin. The least direct gap within one spin lies at a point near k = (0.26, 0.23, 0.1). Here k is in the reciprocal axes of the conventional cell."]}, "run_times": {"relaxation_and_ground_state": ["The learned potential PET-OMat, first guess at the structure, which DFT may not use (12 atoms): 7 s on 4 vCPUs (AMD EPYC).", "r²SCAN+U+rVV10 single point, 4 runs (12 atoms, spin-polarised): from 17 s (16 k-points, light settings) to 26 s (24 k-points) on 4 vCPUs (Intel Xeon), summing to 84 s.", "r²SCAN+U+rVV10 single point, 21 runs (spin-polarised): from 6 s (12 atoms, 64 k-points, light settings) to 3.3 min (48 atoms, 96 k-points) on 16 vCPUs, summing to 12 min.", "r²SCAN+U+rVV10 search for the lowest filling of the orbitals, 2 runs (12 atoms, 9 k-points, spin-polarised, light settings): 34 to 46 s each on 4 vCPUs (Intel Xeon).", "r²SCAN+U+rVV10 relaxation, 2 runs (12 atoms, spin-polarised): 22 s (120 k-points, 2 steps) and 43 s (60 k-points, 13 steps) on 16 vCPUs (Intel Xeon).", "r²SCAN+U+rVV10 single point with band energies, 3 runs (12 atoms, 384 k-points, spin-polarised): from 47 s (bands at 40 k-points) to 55 s (bands at 219 k-points) on 16 vCPUs (Intel Xeon), summing to 2.5 min.", "Together these used 4.4 vCPU-hours."]}}